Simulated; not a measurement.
{"series": "cyclo[CH2CHCHCHCHCH]*, on the clean faces of conductors", "what_changes": "the face", "about": "These values are gathered from the members' own records, and the series may have further members that aren't given here. A pair of members is compared in the methods that have both. The methods disagree on it if two put it in opposite orders, each by more than any stated margin, and it's otherwise too close to tell if one is within that margin. Signs are counted likewise. A percentage is null where the mean size is within the margin. Agreement between methods doesn't show that they're right.", "quantities": [{"quantity": "the energy of 6 CH4(g) → cyclo[CH2CHCHCHCHCH]* + 8.5 H2(g), in eV", "methods_and_checks": ["Plane-wave PAW DFT. rev-vdW-DF2 made the structures and vibrations, from starts that learned potentials proposed, and r²SCAN+rVV10, optB88-vdW and RPBE are single points on those structures. optB88-vdW is close kin to rev-vdW-DF2, so their agreement shows little, and RPBE has no dispersion, so it binds large fragments too weakly. A star marks what is adsorbed. Each fragment is alone in its cell on a clean face, where a film that grows is crowded and rough. Energies are electronic, with no zero-point energy unless they say so. Against 9 binding energies of H, O and small molecules on Ru, Rh and Ir, derived from measurements, the mean absolute error was 0.33 eV (29% of the mean size) in rev-vdW-DF2, 0.49 (43%) in r²SCAN+rVV10, 0.33 (29%) in optB88-vdW and 0.29 (25%) in RPBE. In rev-vdW-DF2, all of them were too strong. RPBE's error is mostly that of NH₃ and two alkanes, which it binds too weakly or not at all. In rev-vdW-DF2, 7 differences between them of over 0.2 eV (0.61 on average) were 25% off, and 100% had the right sign. So rev-vdW-DF2 missed our pass mark (0.2 eV and 25%, with differences under 50% off and 85% right in sign). Trends between faces are barely tested. No measured case had a halogen, a precursor or a large ligand, or was on Mo or a compound."], "members": [{"member": "Al₃Ti(110)", "rev-vdW-DF2": 6.04, "r²SCAN+rVV10": 6.9, "optB88-vdW": 5.93, "RPBE": 7.66}, {"member": "C49-TiSi₂(021)", "note": "It moves an atom of the slab by 1.41 Å, so it doesn't simply lie on the face as that was cut.", "rev-vdW-DF2": 5.55, "r²SCAN+rVV10": 6.24, "optB88-vdW": 5.53, "RPBE": 7.84}, {"member": "C54-TiSi₂(111)", "rev-vdW-DF2": 6.16, "r²SCAN+rVV10": 7.01, "optB88-vdW": 6.07, "RPBE": 7.88}, {"member": "C54-TiSi₂(131)", "rev-vdW-DF2": 5.06, "r²SCAN+rVV10": 5.87, "optB88-vdW": 5.07, "RPBE": 7.25}, {"member": "Co(0001)", "rev-vdW-DF2": 4.81, "r²SCAN+rVV10": 5.6, "optB88-vdW": 4.92, "RPBE": 7.31}, {"member": "CsCl-type RuSi(110)", "rev-vdW-DF2": 5.4, "r²SCAN+rVV10": 6.18, "optB88-vdW": 5.48, "RPBE": 7.63}, {"member": "Cu(111)", "rev-vdW-DF2": 6.09, "r²SCAN+rVV10": 6.54, "optB88-vdW": 6.07, "RPBE": 8.28}, {"member": "Ir(100)", "rev-vdW-DF2": 3.28, "r²SCAN+rVV10": 3.7, "optB88-vdW": 3.39, "RPBE": 5.64}, {"member": "Ir(111)", "rev-vdW-DF2": 4.05, "r²SCAN+rVV10": 4.45, "optB88-vdW": 4.18, "RPBE": 6.48}, {"member": "Ir(211)", "rev-vdW-DF2": 3.39, "r²SCAN+rVV10": 3.81, "optB88-vdW": 3.49, "RPBE": 5.6}, {"member": "Mo(110)", "rev-vdW-DF2": 3.98, "r²SCAN+rVV10": 4.53, "optB88-vdW": 4.15, "RPBE": 6.31}, {"member": "Mo(111)", "rev-vdW-DF2": 4.45, "r²SCAN+rVV10": 5.05, "optB88-vdW": 4.47, "RPBE": 6.6}, {"member": "Mo(321)", "rev-vdW-DF2": 3.84, "r²SCAN+rVV10": 4.36, "optB88-vdW": 3.95, "RPBE": 5.93}, {"member": "Mo₃Si(110)", "rev-vdW-DF2": 5.34, "r²SCAN+rVV10": 6.13, "optB88-vdW": 5.39, "RPBE": 7.45}, {"member": "Mo₅Si₃(110)", "rev-vdW-DF2": 5.4, "r²SCAN+rVV10": 6.16, "optB88-vdW": 5.41, "RPBE": 7.5}, {"member": "Ni(111)", "rev-vdW-DF2": 4.74, "r²SCAN+rVV10": 5.4, "optB88-vdW": 4.81, "RPBE": 7.17}, {"member": "Pt(111)", "rev-vdW-DF2": 4.22, "r²SCAN+rVV10": 4.6, "optB88-vdW": 4.32, "RPBE": 6.68}, {"member": "Rh(100)", "rev-vdW-DF2": 3.75, "r²SCAN+rVV10": 4.2, "optB88-vdW": 3.81, "RPBE": 6.13}, {"member": "Rh(111)", "rev-vdW-DF2": 4.05, "r²SCAN+rVV10": 4.49, "optB88-vdW": 4.14, "RPBE": 6.49}, {"member": "Rh(211)", "rev-vdW-DF2": 3.85, "r²SCAN+rVV10": 4.35, "optB88-vdW": 3.9, "RPBE": 6.08}, {"member": "Ru(0001)", "rev-vdW-DF2": 3.92, "r²SCAN+rVV10": 4.41, "optB88-vdW": 4.05, "RPBE": 6.37}, {"member": "Ru(10-11)", "rev-vdW-DF2": 3.82, "r²SCAN+rVV10": 4.31, "optB88-vdW": 3.94, "RPBE": 6.25}, {"member": "Ru(10-15)", "rev-vdW-DF2": 3.74, "r²SCAN+rVV10": 4.22, "optB88-vdW": 3.79, "RPBE": 5.87}, {"member": "RuAl(100)", "rev-vdW-DF2": 5.13, "r²SCAN+rVV10": 6.19, "optB88-vdW": 4.99, "RPBE": 6.87}, {"member": "RuAl(110)", "rev-vdW-DF2": 4.59, "r²SCAN+rVV10": 5.22, "optB88-vdW": 4.72, "RPBE": 6.73}, {"member": "TiN(100)", "rev-vdW-DF2": 5.74, "r²SCAN+rVV10": 6.32, "optB88-vdW": 5.54, "RPBE": 7.77}, {"member": "TiSi(210)", "rev-vdW-DF2": 5.89, "r²SCAN+rVV10": 6.8, "optB88-vdW": 5.93, "RPBE": 8.03}, {"member": "W(110)", "rev-vdW-DF2": 3.94, "r²SCAN+rVV10": 4.34, "optB88-vdW": 4.17, "RPBE": 6.25}, {"member": "hexagonal MoSi₂(10-11)", "rev-vdW-DF2": 5.77, "r²SCAN+rVV10": 6.46, "optB88-vdW": 5.75, "RPBE": 7.73}, {"member": "tetragonal MoSi₂(110)", "rev-vdW-DF2": 5.19, "r²SCAN+rVV10": 6.0, "optB88-vdW": 5.24, "RPBE": 7.43}, {"member": "tetragonal MoSi₂(112)", "rev-vdW-DF2": 5.17, "r²SCAN+rVV10": 5.96, "optB88-vdW": 5.1, "RPBE": 7.03}, {"member": "tetragonal WSi₂(112)", "rev-vdW-DF2": 5.02, "r²SCAN+rVV10": 5.77, "optB88-vdW": 4.96, "RPBE": 6.88}, {"member": "β-Mo₂N(001)", "rev-vdW-DF2": 4.04, "r²SCAN+rVV10": 4.6, "optB88-vdW": 4.03, "RPBE": 6.43}, {"member": "γ-TiAl(110)", "rev-vdW-DF2": 6.16, "r²SCAN+rVV10": 7.03, "optB88-vdW": 6.05, "RPBE": 7.75}], "agreement": {"margin": 0.05, "all methods but RPBE": {"on_each_member's_sign": {"agree": 34, "disagree": 0}, "on_each_pair's_order": {"agree": 515, "disagree": 12, "too_close_to_tell": 34}}, "all methods": {"on_each_member's_sign": {"agree": 34, "disagree": 0}, "on_each_pair's_order": {"agree": 491, "disagree": 34, "too_close_to_tell": 36}}, "r²SCAN+rVV10 against rev-vdW-DF2": {"on_each_member's_sign": {"agree": 34, "disagree": 0}, "on_each_pair's_order": {"agree": 529, "disagree": 4, "too_close_to_tell": 28}, "mean_difference": 0.636, "mean_absolute_difference_as_percent_of_the_mean_size": 13.4, "mean_absolute_difference_in_changes_between_members_as_percent_of_their_mean_size": 20.5}, "optB88-vdW against rev-vdW-DF2": {"on_each_member's_sign": {"agree": 34, "disagree": 0}, "on_each_pair's_order": {"agree": 528, "disagree": 3, "too_close_to_tell": 30}, "mean_difference": 0.0344, "mean_absolute_difference_as_percent_of_the_mean_size": 1.8, "mean_absolute_difference_in_changes_between_members_as_percent_of_their_mean_size": 10.5}, "RPBE against rev-vdW-DF2": {"on_each_member's_sign": {"agree": 34, "disagree": 0}, "on_each_pair's_order": {"agree": 511, "disagree": 23, "too_close_to_tell": 27}, "mean_difference": 2.17, "mean_absolute_difference_as_percent_of_the_mean_size": 45.6, "mean_absolute_difference_in_changes_between_members_as_percent_of_their_mean_size": 27.3}}}]}